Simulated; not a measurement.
{"formula": "WPd3", "space_group": "Pmmn", "property": "orbital make-up of the electronic states", "method": {"name": "r²SCAN, with Löwdin's projections of the states", "program": "our DFT code", "known_error": "In our tests on 61 crystals, our DFT code and VASP agreed within 0.05 eV on a centre and 1 point on a share nine times in ten, but another choice of orbitals often changes a share by 10 to 60% of itself, and typically moves a centre by 0.1 eV, or by 0.3 for an early metal's d and 0.7 for a metal's p."}, "notes": ["Our DFT code projects the states on free atoms' orbitals, made orthogonal by Löwdin's method, and our own script averages over energy, so counts and shares are approximate.", "A shell's centre is the mean energy of the middle 80% of its filled states, over all its element's atoms, and its marks are the means around their 10% and 90% points. Its count includes its share of the bonds, so a formally empty shell has one too.", "Energies are from the Fermi level, and states are counted down to −12 eV, or −17 for W 5d. A shell may have gaps between its marks, so its centre is a mean and needn't be a level. Weight in a distant band can pull a mark far out, and the centre too.", "Densities of states are of both spins, and are converged to about 5%, except beside narrow peaks and in dips. Those at the Fermi level are averaged over about 0.1 eV, so beside a steep edge they take in its tail.", "The rest of the states lies in shells that aren't named, such as most elements' outer s, or in no orbital, as between the atoms. Most metals' empty p shells aren't projected on, so their neighbours' counts and shares take in part of that weight.", "These states are calculated without spin–orbit coupling, which would split W 5d."], "values": {"filled_shells": {"W 5d": {"electrons_per_atom": 4.7, "centre_eV": -3.12, "lower_mark_eV": -5.9, "upper_mark_eV": -0.4}, "Pd 4d": {"electrons_per_atom": 9.2, "centre_eV": -3.74, "lower_mark_eV": -5.8, "upper_mark_eV": -1.6}}, "states_at_the_fermi_level_per_eV_per_atom": 0.62, "mean_states_per_eV_per_atom_in_ranges_from_the_fermi_level": {"−1.5 to 0 eV": 0.72, "−0.3 to 0 eV": 0.64, "0 to 0.3 eV": 0.55, "0 to 1.5 eV": 0.93}, "shares_at_the_fermi_level_percent": {"W 5d": 51, "Pd 4d": 35, "the rest": 14}, "states_at_the_fermi_level_per_eV_per_atom_of_its_element": {"W 5d": 1.26, "Pd 4d": 0.28}}, "structure": {"origin_choice": 2, "cell": {"a": 4.552, "b": 5.404, "c": 4.814}, "sites": [["W", "2a", 0.25, 0.25, 0.1589], ["Pd", "2b", 0.25, 0.75, 0.15], ["Pd", "4e", 0.25, 0, 0.6619]], "relaxed_in": "r²SCAN", "starting_structure": "a calculated one from the Alexandria database"}, "ground_state": {"method": "r²SCAN", "program": "our DFT code", "energy_above_hull_meV_per_atom": 77, "magnetic_order": "none"}, "notes_on_the_results": {"notes": ["Within 1.5 eV of the Fermi level the density of states, per eV and atom and averaged over about 0.1 eV, is highest (1.62) at +1.10 eV. Within 1.5 eV of the Fermi level it is lowest (0.50) at +0.70 eV."]}, "run_times": {"this_property": ["Our DFT code, r²SCAN single point with density of states (8 atoms, 448 k-points, 2,520-point k-mesh for the density of states): 35 s on 16 vCPUs (Intel Xeon)."]}}